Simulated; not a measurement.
{"formula": "K2CdBe2S4", "space_group": "C2/m", "property": "band gap", "method": {"name": "HSE06, without phonons or spin–orbit coupling, but for the values that name the coupling", "program": "dft", "known_error": "In our tests on 150 semiconductors to which it gave 1 to 4 eV, HSE06 missed the measured gap by 0.3 eV on average, and was up to about 1 eV too narrow in ionic ones."}, "notes": ["HSE06's band edges were sought on its k-mesh, at points where the ground state's bands lie at or near their edges, and where its own levels pointed to a narrower gap. So a place that symmetry doesn't fix is usually taken from those bands, and is only rough.", "Coordinates of k are in the reciprocal axes of the conventional cell."], "values": {"band_gap_eV": 3.36, "gap_type": "indirect, but nearly direct", "valence_top_at": "Γ", "conduction_bottom_at": "near k = (0.17, 0.48, 0.11)", "least_direct_gap_eV": 3.38, "least_direct_gap_at": "Γ", "band_gap_with_spin_orbit_eV": 3.36}, "structure": {"cell": {"a": 14.886, "b": 3.683, "c": 7.315, "beta": 110.31}, "sites": [["K", "4i", 0.1246, 0, 0.5272], ["Cd", "2a", 0, 0, 0], ["Be", "4i", 0.322, 0, 0.0218], ["S", "4i", 0.2137, 0, 0.1581], ["S", "4i", 0.4622, 0, 0.2164]], "relaxed_in": "r²SCAN", "starting_structure": "a calculated one from the Alexandria database"}, "ground_state": {"method": "r²SCAN", "program": "dft", "energy_above_hull_meV_per_atom": 45, "band_gap_eV": 2.78, "magnetic_order": "none"}, "notes_on_the_results": {"notes": ["Spin–orbit coupling doesn't change the gap in r²SCAN on this structure, and so is taken not to change HSE06's."]}, "run_times": {"this_property": ["HSE06 single point with band energies (9 atoms, 72 k-points, bands at 4 k-points): 25 s on 16 vCPUs (Intel Xeon).", "r²SCAN+SOC single point with band energies (9 atoms, 60 k-points, with a search for the band edges over many further k-points): 9 s on 16 vCPUs (Intel Xeon).", "Together these used 9.1 vCPU-minutes.", "Of these, the runs added for a study of the band edges with spin–orbit coupling (methods run: r²SCAN+SOC) used 2.4 vCPU-minutes.", "A calculation may also rest on runs that weren't added for it."]}}